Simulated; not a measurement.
{"formula": "TaV2Ga", "space_group": "P4/mmm", "property": "altermagnetism and spin splitting", "method": {"name": "r²SCAN", "program": "dft", "known_error": "Its classing of a given order agreed with a second analysis for all 137 antiferromagnets in our tests, so it is as sure as the calculated order and structure."}, "notes": ["The values leave out spin–orbit coupling.", "The remaining notes are on the crystal's structure and ground state.", "r²SCAN can give a metal moments that are too large, or that the real one lacks, and can choose the wrong order.", "r²SCAN's large moments on V made several metals' volumes over 5% too large in our tests."], "values": {"is_altermagnet": false, "largest_spin_moment_within_a_sphere_μB": 1.8}, "structure": {"cell": {"a": 4.271, "c": 3.327}, "sites": [["Ta", "1a", 0, 0, 0], ["V", "2e", 0, 0.5, 0.5], ["Ga", "1c", 0.5, 0.5, 0]], "relaxed_in": "r²SCAN", "starting_structure": "a calculated one from the Alexandria database"}, "ground_state": {"method": "r²SCAN", "program": "dft", "energy_above_hull_meV_per_atom": 42, "magnetic_order": "antiferromagnetic"}, "notes_on_the_results": {"notes": ["In the calculated order, spins are opposed in all of the V–V pairs at 3.02 Å and in all at 3.33 Å. The real crystal's pattern can be another.", "It isn't an altermagnet, since a translation takes one spin's atoms to the other's, which makes the two spins' bands the same at every k-point. None of the orders that were searched is one."]}}